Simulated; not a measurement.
{"formula": "YCo2Ge4", "space_group": "Pnma", "property": "Bader charges", "method": {"name": "r²SCAN, with Bader's analysis of the density", "program": "our DFT code", "known_error": "In our tests on over 100 crystals, our DFT code's and VASP's mean charges of an element differed by 0.01 e in the median, and by about 0.3 e at most, in perchlorates, where our DFT code's match a calculation with all the electrons."}, "notes": ["Sites are numbered by element in the order of the structure's list, and are given only where an element's atoms differ by 0.05 e or more.", "A Bader charge is not an oxidation state: in a salt it's usually smaller, and in an alloy it also counts how the atoms share the space.", "Our own script averages the atoms' charges, and gives any maximum of the density on a bond between two like atoms of a non-metal or metalloid to those atoms.", "Electrons between the atoms, as in an electride, count as an atom's unless the density has a maximum there.", "The remaining notes are on the crystal's structure and ground state.", "r²SCAN puts the magnetic metals Cr, Fe and Co too low in energy beside many of their compounds, so one that has been made can seem unstable, most of all where that element is among its competing phases."], "values": {"mean_charges_e": {"Y": 1.63, "Co": -0.41, "Ge": -0.2}, "charges_of_unlike_sites_e": {"Ge1": 0.13, "Ge2": -0.37, "Ge3": -0.22, "Ge4": -0.35}, "mean_basin_volumes_Å3": {"Y": 14.2, "Co": 13.2, "Ge": 17.0}}, "structure": {"cell": {"a": 16.844, "b": 3.99, "c": 6.463}, "sites": [["Y", "4c", 0.1409, 0.25, 0.0127], ["Co", "4c", 0.21, 0.25, 0.4924], ["Co", "4c", 0.4663, 0.25, 0.2465], ["Ge", "4c", 0.0661, 0.25, 0.5218], ["Ge", "4c", 0.2987, 0.25, 0.788], ["Ge", "4c", 0.3213, 0.25, 0.1962], ["Ge", "4c", 0.472, 0.25, 0.6338]], "relaxed_in": "r²SCAN", "starting_structure": "a calculated one from the Alexandria database"}, "ground_state": {"method": "r²SCAN", "program": "our DFT code", "energy_above_hull_meV_per_atom": 67, "magnetic_order": "none"}, "run_times": {"this_property": ["Our DFT code, r²SCAN single point with Bader charges (28 atoms, 216 k-points): 97 s on 16 vCPUs (Intel Xeon)."]}}